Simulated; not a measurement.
{"material": "amorphous SiO₂/largely crystalline HfO₂ with an oxide layer of 75% Tc and 25% Na", "family": "dipole layers between amorphous silica and largely crystalline hafnia", "design": {"dopant": "Na", "codopant": "Tc", "share": 75}, "added_cations_1e14_per_cm2": {"Na": 1.81, "Tc": 5.44}, "method": "Learned potentials made this structure. NEP89 quenched the two films, and PET-MAD relaxed them, and then, with every mass set to 25 u, melted the middle of the stack at 5000 K, held it at 3200 K for 4.5 ps, cooled it to 1400 K in 9 ps and then to 100 K, and relaxed it. r²SCAN at 500 eV (PAW, Γ point, dipole correction) then relaxed it for up to 12 steps, towards 0.12 eV/Å. Atoms tagged 0 stayed where the potentials put them, and those tagged 2 moved as one body. The undoped stacks' and crystalline oxides' values were calculated beforehand in the DFT code, with the same PAW files. A threshold shift is the vacuum step of a blank, which is the same stack with a layer of HfO₂, less this stack's. In trials with Tc alone, no chain of bonds joined the silica to the hafnia in 8 of 11 cells. The shift of such a cell is that of two separate faces with the oxide between them, and not of a bonded gate stack.", "check_against_measurements": "This method missed its check: for six elements, differences between mean shifts were 0.32 V off, where 0.25 was allowed and predicting no change gives 0.44. That supports a large change's direction, and not its size. The other quantities are unchecked. No measured shift was compared for Na. No measured shift was compared for Tc.", "limits": "There is no silicon channel, gate metal or fixed charge, and the layer was put at the interface by hand. The potentials have no explicit long-range electrostatics. PET-MAD's energies favour large dipoles more than r²SCAN's do, so it probably exaggerates differences between layers. The slab's free faces can set its gap. The melt's height is fixed by an assumed volume for each oxide, which the added thickness mostly repeats.", "note": "This is one small glass. Its step scatters from glass to glass by 0.6 to 1.2 V, depending on the layer, so only the mean of many is a prediction. A state's shares are as the DFT code divides it among the atoms, and another division would give other shares.", "zero_of_the_shifts": "The blank only adds HfO₂ to HfO₂, which should shift nothing, yet its vacuum step lies 0.26 ± 0.05 V from that of the stack with no layer, for an unknown cause. So the zero of these shifts is unsure by about that much, and those from the blank were mostly more negative than the measured ones.", "r2SCAN": {"vacuum_step_hafnia_less_silica_eV": -0.008, "slab_gap_eV": 0.202, "highest_filled_state_shares": {"Si": 0.0, "O": 0.95, "Hf": 0.05, "Tc": 0.01, "Na": 0.0}, "lowest_empty_state_shares": {"Si": 0.02, "O": 0.47, "Hf": 0.0, "Tc": 0.5, "Na": 0.0}, "threshold_shift_V": -1.924, "largest_force_left_eV_per_angstrom": 1.167, "dopants": {"Na": {"effective_coordination_number": 2.83, "oxygen_bond_angstrom": 2.295, "share_of_its_oxygens_on_Si": 0.25, "share_of_its_oxygens_on_Hf": 0.25}, "Tc": {"effective_coordination_number": 4.14, "oxygen_bond_angstrom": 1.739, "share_of_its_oxygens_on_Si": 0.15, "share_of_its_oxygens_on_Hf": 0.44}}, "Si_O_Si_bridges": 45, "oxygens_on_one_Si": 6, "O_O_bonds": 0}, "structure_from_the_learned_potentials": {"cell_angstrom": [10.5, 10.5, 31.0], "elements": "Si O O O O Si Si O O O Si O Si O O Si Si O Si Si O O O O O O O Si O O Si O O O O O O O Si O Si Si O O Si O Si O O O O Si O O O O Si O O O Si O O Si O O Si O O Si Si Si O Hf Hf O O O O O O O O Hf O Hf O O O O O Hf O Hf O Hf O O O O O Hf Hf O O Hf Hf O O O O O Hf Hf O O O O Hf Hf O O O O Hf Hf O O O O Hf Hf O O Hf Hf O Hf Hf O O O Hf O Tc O O O O O O O O Tc O O Na O Tc O O Tc O O Na O Tc O O O O O O Tc", "tags": "000001011011011100101010101100101100001101100101011011011110000110100100221222121111112221212121122121112212111222111122122112111222222112212211111111111111111111111111111111", "positions_angstrom": [[2.89, 8.423, 5.647], [7.888, 6.806, 5.995], [8.286, 2.009, 6.973], [9.665, 8.575, 5.499], [4.387, 8.602, 5.071], [8.875, 2.594, 11.206], [6.776, 9.222, 8.528], [4.194, 3.65, 9.604], [0.966, 5.423, 12.816], [8.072, 8.752, 7.664], [3.457, 8.342, 12.935], [10.231, 5.157, 10.344], [1.938, 3.24, 6.714], [7.191, 0.085, 9.295], [8.803, 6.187, 12.917], [8.795, 4.93, 9.644], [1.843, 8.073, 8.188], [3.144, 2.26, 6.234], [7.721, 5.104, 12.262], [1.388, 6.0, 6.188], [5.835, 2.006, 10.419], [4.971, 0.527, 5.481], [2.669, 7.158, 13.701], [1.742, 9.541, 5.289], [8.615, 3.71, 12.33], [8.966, 5.626, 8.183], [7.65, 5.521, 10.637], [1.134, 6.577, 13.953], [0.643, 9.047, 7.647], [0.4, 2.81, 6.41], [0.608, 1.189, 9.951], [2.182, 4.626, 5.951], [4.555, 7.773, 11.85], [9.938, 3.258, 17.043], [7.006, 9.18, 5.236], [5.868, 2.868, 5.926], [1.496, 6.551, 7.72], [10.315, 5.756, 5.891], [1.469, 8.812, 10.877], [6.276, 8.218, 9.749], [8.16, 8.385, 6.07], [6.729, 0.704, 10.72], [7.979, 1.284, 11.522], [10.125, 0.452, 6.019], [8.85, 5.644, 6.56], [2.106, 1.898, 10.112], [0.329, 9.528, 6.109], [2.413, 8.39, 9.635], [4.987, 1.571, 7.985], [8.635, 3.302, 9.739], [0.812, 7.331, 11.131], [9.874, 1.693, 6.991], [0.631, 10.11, 10.396], [7.056, 7.826, 12.381], [2.157, 7.042, 5.211], [6.329, 4.977, 12.963], [5.994, 8.446, 11.355], [2.209, 4.747, 10.69], [8.965, 9.45, 12.739], [5.635, 9.435, 7.401], [4.702, 1.822, 6.392], [6.578, 3.609, 8.287], [3.113, 8.473, 7.264], [0.929, 5.68, 11.225], [4.215, 9.35, 13.96], [1.97, 3.516, 8.298], [2.583, 3.432, 9.754], [10.328, 1.296, 8.475], [8.047, 4.34, 6.096], [5.422, 2.727, 9.054], [7.188, 3.207, 6.817], [5.518, 9.542, 5.788], [3.515, 2.106, 24.101], [0.015, 0.636, 25.494], [7.426, 6.688, 17.081], [7.011, 2.106, 24.106], [5.26, 4.593, 25.871], [5.266, 7.034, 25.922], [6.82, 3.731, 20.038], [5.267, 9.843, 25.867], [8.99, 0.307, 21.117], [7.285, 6.179, 18.999], [8.802, 8.552, 22.342], [3.607, 9.569, 21.619], [0.932, 0.436, 19.191], [10.386, 4.29, 21.56], [0.012, 4.634, 23.914], [0.009, 7.357, 24.109], [0.02, 9.885, 23.91], [5.436, 5.826, 21.078], [1.768, 9.84, 25.865], [2.04, 6.753, 20.134], [3.512, 4.634, 23.915], [10.266, 5.322, 16.827], [0.013, 2.108, 24.108], [6.898, 4.74, 21.815], [2.412, 6.318, 21.927], [3.513, 7.355, 24.111], [8.761, 4.593, 25.869], [3.229, 0.864, 20.71], [7.017, 7.353, 24.103], [3.553, 4.649, 21.798], [9.05, 7.043, 19.959], [8.554, 3.276, 22.224], [1.767, 1.782, 25.917], [3.516, 0.636, 25.492], [5.449, 5.143, 19.052], [8.759, 7.038, 25.929], [5.334, 8.787, 22.249], [3.66, 9.57, 17.513], [0.357, 5.547, 20.054], [3.519, 9.88, 23.91], [7.013, 5.887, 25.498], [8.761, 3.223, 24.396], [8.118, 1.581, 18.484], [2.079, 2.952, 19.509], [3.122, 8.497, 20.008], [3.374, 5.148, 19.838], [7.012, 0.638, 25.497], [8.763, 8.473, 24.394], [5.215, 3.552, 22.329], [1.761, 4.59, 25.87], [8.767, 9.846, 25.862], [8.508, 5.398, 15.98], [8.102, 2.044, 20.575], [1.762, 8.471, 24.393], [0.266, 8.132, 20.325], [6.578, 0.963, 21.185], [6.157, 8.438, 17.368], [5.261, 1.786, 25.924], [5.262, 3.225, 24.396], [5.266, 8.471, 24.395], [1.757, 7.032, 25.923], [7.014, 9.883, 23.913], [0.008, 5.886, 25.499], [7.138, 9.605, 21.508], [1.79, 3.604, 22.157], [1.764, 3.224, 24.394], [3.51, 5.885, 25.501], [9.511, 6.81, 17.908], [8.761, 1.786, 25.923], [7.014, 4.631, 23.915], [10.439, 9.574, 21.749], [2.115, 0.666, 14.692], [2.974, 3.564, 17.133], [10.367, 2.011, 11.127], [8.701, 5.725, 21.473], [7.991, 8.073, 15.028], [3.513, 3.998, 15.582], [4.68, 1.275, 15.49], [5.924, 10.07, 11.549], [4.437, 3.48, 18.107], [7.5, 2.436, 15.896], [8.674, 7.964, 13.458], [5.907, 5.482, 17.036], [5.365, 9.596, 19.754], [4.511, 5.17, 11.756], [4.319, 6.96, 18.456], [1.592, 1.519, 20.293], [0.938, 5.947, 15.396], [7.833, 8.571, 19.969], [8.76, 1.948, 16.908], [1.77, 4.773, 17.563], [0.905, 1.014, 21.843], [6.087, 4.236, 15.087], [2.238, 2.075, 16.964], [4.746, 8.671, 18.418], [9.468, 0.583, 16.252], [10.146, 2.744, 20.335], [3.932, 1.595, 12.887], [2.362, 9.242, 12.144], [0.03, 7.774, 13.841], [1.844, 8.942, 22.308], [3.731, 0.631, 14.254]]}, "structure_after_r2SCAN": {"cell_angstrom": [10.5, 10.5, 31.0], "elements": "Si O O O O Si Si O O O Si O Si O O Si Si O Si Si O O O O O O O Si O O Si O O O O O O O Si O Si Si O O Si O Si O O O O Si O O O O Si O O O Si O O Si O O Si O O Si Si Si O Hf Hf O O O O O O O O Hf O Hf O O O O O Hf O Hf O Hf O O O O O Hf Hf O O Hf Hf O O O O O Hf Hf O O O O Hf Hf O O O O Hf Hf O O O O Hf Hf O O Hf Hf O Hf Hf O O O Hf O Tc O O O O O O O O Tc O O Na O Tc O O Tc O O Na O Tc O O O O O O Tc", "tags": "000001011011011100101010101100101100001101100101011011011110000110100100221222121111112221212121122121112212111222111122122112111222222112212211111111111111111111111111111111", "positions_angstrom": [[2.89, 8.423, 5.647], [7.888, 6.806, 5.995], [8.286, 2.009, 6.973], [9.665, 8.575, 5.499], [4.387, 8.602, 5.071], [8.934, 2.609, 11.178], [6.776, 9.222, 8.528], [4.188, 3.631, 9.574], [1.113, 5.448, 12.928], [8.072, 8.752, 7.664], [3.561, 8.431, 12.924], [10.241, 5.267, 10.426], [1.938, 3.24, 6.714], [7.202, 0.094, 9.265], [8.868, 6.162, 12.906], [8.845, 4.972, 9.662], [1.843, 8.073, 8.188], [3.144, 2.26, 6.234], [7.739, 5.098, 12.245], [1.388, 6.0, 6.188], [5.875, 2.019, 10.41], [4.971, 0.527, 5.481], [2.804, 7.234, 13.697], [1.742, 9.541, 5.289], [8.636, 3.707, 12.312], [8.966, 5.626, 8.183], [7.666, 5.524, 10.638], [1.314, 6.619, 14.066], [0.643, 9.047, 7.647], [0.4, 2.81, 6.41], [0.639, 1.175, 9.936], [2.182, 4.626, 5.951], [4.658, 7.854, 11.88], [10.493, 3.536, 17.187], [7.006, 9.18, 5.236], [5.868, 2.868, 5.926], [1.496, 6.551, 7.72], [10.315, 5.756, 5.891], [1.526, 8.821, 10.895], [6.31, 8.215, 9.738], [8.16, 8.385, 6.07], [6.779, 0.725, 10.693], [8.05, 1.292, 11.469], [10.125, 0.452, 6.019], [8.85, 5.644, 6.56], [2.144, 1.86, 10.075], [0.329, 9.528, 6.109], [2.421, 8.37, 9.632], [4.987, 1.571, 7.985], [8.721, 3.342, 9.722], [0.908, 7.339, 11.235], [9.874, 1.693, 6.991], [0.662, 10.099, 10.396], [7.206, 7.853, 12.313], [2.157, 7.042, 5.211], [6.403, 4.994, 13.04], [6.076, 8.464, 11.341], [2.175, 4.66, 10.75], [9.188, 9.391, 12.569], [5.635, 9.435, 7.401], [4.702, 1.822, 6.392], [6.578, 3.609, 8.287], [3.113, 8.473, 7.264], [0.99, 5.677, 11.315], [4.317, 9.46, 13.944], [1.97, 3.516, 8.298], [2.596, 3.415, 9.752], [10.328, 1.296, 8.475], [8.047, 4.34, 6.096], [5.423, 2.732, 9.052], [7.188, 3.207, 6.817], [5.518, 9.542, 5.788], [3.881, 1.923, 23.752], [0.38, 0.453, 25.145], [7.916, 6.981, 16.881], [7.376, 1.922, 23.757], [5.625, 4.41, 25.522], [5.631, 6.851, 25.573], [7.401, 3.733, 19.693], [5.632, 9.66, 25.518], [9.448, 0.353, 20.954], [7.804, 6.263, 18.78], [9.175, 8.445, 21.935], [3.951, 9.592, 21.314], [1.601, 0.911, 18.977], [10.871, 4.52, 21.32], [0.377, 4.45, 23.565], [0.375, 7.174, 23.76], [0.385, 9.702, 23.561], [6.004, 5.846, 20.801], [2.133, 9.657, 25.516], [2.222, 7.005, 20.199], [3.878, 4.451, 23.567], [10.744, 5.677, 17.188], [0.378, 1.925, 23.759], [7.327, 4.626, 21.497], [2.106, 5.746, 21.705], [3.878, 7.172, 23.762], [9.126, 4.41, 25.521], [3.787, 0.991, 20.695], [7.382, 7.17, 23.754], [3.808, 4.378, 21.366], [9.274, 7.259, 19.852], [9.045, 3.221, 21.898], [2.132, 1.598, 25.569], [3.881, 0.452, 25.144], [5.963, 5.385, 18.798], [9.124, 6.854, 25.58], [5.688, 8.816, 21.888], [3.982, 9.549, 17.107], [0.634, 5.699, 19.408], [3.884, 9.696, 23.562], [7.379, 5.704, 25.149], [9.127, 3.04, 24.047], [8.861, 1.459, 18.221], [3.229, 3.163, 19.769], [3.45, 8.58, 19.659], [3.752, 5.658, 19.766], [7.377, 0.455, 25.148], [9.128, 8.29, 24.045], [5.558, 3.486, 21.936], [2.126, 4.406, 25.521], [9.132, 9.663, 25.513], [9.114, 5.581, 16.09], [8.616, 2.065, 20.248], [2.128, 8.288, 24.045], [0.561, 8.274, 20.012], [7.061, 1.084, 20.848], [6.6, 8.779, 17.138], [5.626, 1.603, 25.575], [5.627, 3.042, 24.047], [5.631, 8.288, 24.046], [2.122, 6.849, 25.575], [7.379, 9.7, 23.564], [0.374, 5.702, 25.15], [7.487, 9.72, 21.296], [2.156, 3.241, 21.925], [2.129, 3.04, 24.045], [3.875, 5.702, 25.152], [9.813, 7.385, 17.756], [9.126, 1.603, 25.574], [7.379, 4.448, 23.566], [10.856, 9.598, 21.481], [2.486, 1.005, 14.672], [3.499, 3.687, 16.951], [10.428, 2.028, 11.114], [9.157, 5.711, 21.235], [8.129, 8.184, 14.889], [3.922, 4.07, 15.326], [5.054, 1.277, 15.542], [6.019, 10.086, 11.548], [4.998, 3.711, 17.876], [8.176, 2.726, 15.825], [8.835, 7.95, 13.345], [6.403, 5.74, 16.79], [5.55, 9.92, 19.453], [4.217, 4.602, 13.058], [4.974, 7.159, 18.264], [2.139, 1.797, 20.303], [1.312, 6.15, 15.565], [7.977, 8.712, 19.722], [9.468, 2.178, 16.754], [2.386, 4.889, 17.474], [1.586, 0.72, 21.678], [6.565, 4.238, 15.152], [2.732, 2.213, 16.967], [5.137, 8.884, 18.125], [10.303, 1.045, 15.861], [10.888, 2.823, 20.149], [4.419, 1.753, 12.958], [2.45, 9.302, 12.122], [0.12, 7.731, 13.877], [2.251, 8.467, 21.892], [4.086, 0.766, 14.285]]}, "run_times": ["melt and quench of 2 cells with the learned potential PET-MAD, 64 runs (174 atoms): 2,402 to 5,936 s each on 4 vCPUs (AMD EPYC, Intel Xeon).", "r²SCAN relaxation, 128 runs (174 atoms): 200 to 1,229 s each on 16 vCPUs (AMD EPYC, Intel Xeon).", "HSE06 single point, 3 runs (174 atoms): 1,116 to 1,695 s each on 16 vCPUs (Intel Xeon)."]}